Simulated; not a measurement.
{"formula": "BaMgGa2Al", "space_group": "I-4m2", "property": "plasma frequency and Fermi velocity", "method": {"name": "r²SCAN", "program": "The DFT code and BoltzTraP2 26.3.1", "known_error": "In our tests on 28 metals, its plasma frequencies missed the measured ones by 13% in the median and were mostly too high, most of all in the magnets Fe and FeSn, at 1.7 and 2.6 times the measured."}, "notes": ["BoltzTraP2 interpolated the bands from 153 irreducible k-points. The sums over the Fermi surface are at 300 K, without spin–orbit coupling. The plasma frequency is Drude's, unscreened. All electrons are taken to have one mean free path λ, which isn't calculated. Correlations that make electrons heavier are left out."], "structure": {"cell": {"a": 4.546, "c": 11.557}, "sites": [["Ba", "2a", 0, 0, 0], ["Mg", "2c", 0, 0.5, 0.25], ["Ga", "4e", 0, 0, 0.3851], ["Al", "2d", 0, 0.5, 0.75]], "relaxed_in": "r²SCAN", "starting_structure": "a calculated one from the Open Quantum Materials Database"}, "values": {"plasma_frequency_eV": 4.02, "rms_fermi_velocity_1e5_m_per_s": 6.67, "resistivity_times_mean_free_path_1e-16_ohm_m2": 21.4, "lowest_plasma_frequency_eV": 2.97, "highest_plasma_frequency_eV": 4.45, "resistivity_times_mean_free_path_along_best_axis_1e-16_ohm_m2": 18.1, "resistivity_times_mean_free_path_along_worst_axis_1e-16_ohm_m2": 33.2}, "ground_state": {"method": "r²SCAN", "program": "dft", "energy_above_hull_meV_per_atom": 0, "magnetic_order": "none"}, "notes_on_the_results": {"notes": ["The plasma frequency is 4.45 eV in the ab plane and 2.97 along c, with a root mean square of 4.02. On their own k-mesh, these sums have 0.33 states per eV and atom at the Fermi level.", "The resistivity times λ is 18.1 × 10⁻¹⁶ Ω m² in the ab plane and 33.2 along c, with a harmonic mean of 21.4."]}, "run_times": {"this_property": ["r²SCAN single point with band energies, 3 runs (5 atoms, 400 k-points): from 17 s (bands at 66 k-points) to 32 s (bands at 320 k-points) on 4 vCPUs (AMD EPYC), summing to 70 s.", "BoltzTraP2, band interpolation and Boltzmann transport, 2 runs (5 atoms, 4 bands): 6 s (66 irreducible k-points) and 8 s (153 irreducible k-points) on 4 vCPUs (AMD EPYC).", "Together these used 5.6 vCPU-minutes."]}}